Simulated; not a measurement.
{"formula": "RbTi2(PO4)3", "space_group": "R-3c", "property": "the elastic constants, and the bulk, shear and Young's moduli", "method": {"name": "small strains, starting from the crystal as relaxed in LAK", "program": "VASP 6.6.1", "run_in": "LAK", "as_run": ["VASP strained the relaxed crystal, in LAK."], "in_general": "The cell is strained slightly along each independent direction, its atoms are relaxed, and the elastic constants are read from the stresses, in the ground state's own method and magnetic order. The moduli are Hill's means for a dense polycrystal at 0 K. They say how a perfect crystal gives at first, and nothing of when it yields or breaks. Our DFT code, VASP or ABINIT gives the forces and stresses, and our own scripts fit the constants to them. Outside our DFT code they also relax the atoms, and they correct VASP's stress for its cutoff."}, "notes": ["VASP strained the relaxed crystal, in LAK."], "values": {"bulk_modulus_in_GPa": null, "shear_modulus_in_GPa": null, "Young's_modulus_in_GPa": null}, "structure": {"cell": {"a": 8.35, "c": 23.684}, "sites": [["Rb", "6b", 0, 0, 0], ["Ti", "12c", 0, 0, 0.1512], ["P", "18e", 0.2803, 0, 0.25], ["O", "36f", 0.0306, 0.2006, 0.8983], ["O", "36f", 0.065, 0.2128, 0.1996]], "relaxed_in": "LAK", "starting_structure": "a measured one from the Crystallography Open Database"}, "notes_on_the_results": {"notes": ["Stiffness: no result. A strained cell's calculation didn't finish."]}, "run_times": {"this_calculation": ["The learned potential PET-OMat, finite-difference Hessian to precondition DFT's relaxation, 4 runs (36 atoms): 14 s each on 4 vCPUs (AMD EPYC), summing to 56 s.", "VASP, LAK relaxation in a fixed cell for the elastic constants, 3 runs (36 atoms, 50 k-points): from 41 min (5 steps) to 1.8 h (10 steps) on 16 vCPUs, summing to 3.6 h.", "VASP, LAK relaxation in a fixed cell for the elastic constants, unfinished (36 atoms, 50 k-points): 6.0 h on 16 vCPUs (AMD EPYC).", "Together these used 154 vCPU-hours."]}}